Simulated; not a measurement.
{"formula": "SrAgGaAl2", "space_group": "Imm2", "property": "plasma frequency and Fermi velocity", "method": {"name": "r²SCAN", "program": "The DFT code and BoltzTraP2 26.3.1", "known_error": "In our tests on 28 metals, its plasma frequencies missed the measured ones by 13% in the median and were mostly too high, most of all in the magnets Fe and FeSn, at 1.7 and 2.6 times the measured."}, "notes": ["BoltzTraP2 interpolated the bands from 322 irreducible k-points. The sums over the Fermi surface are at 300 K, without spin–orbit coupling. The plasma frequency is Drude's, unscreened. All electrons are taken to have one mean free path λ, which isn't calculated. Correlations that make electrons heavier are left out."], "structure": {"cell": {"a": 4.352, "b": 4.421, "c": 11.193}, "sites": [["Sr", "2a", 0, 0, 0], ["Ag", "2b", 0, 0.5, 0.2514], ["Ga", "2a", 0, 0, 0.3888], ["Al", "2a", 0, 0, 0.619], ["Al", "2b", 0, 0.5, 0.7557]], "relaxed_in": "r²SCAN", "starting_structure": "a calculated one from the Alexandria database"}, "values": {"plasma_frequency_eV": 5.25, "rms_fermi_velocity_1e5_m_per_s": 8.27, "resistivity_times_mean_free_path_1e-16_ohm_m2": 15.1, "lowest_plasma_frequency_eV": 5.01, "highest_plasma_frequency_eV": 5.55, "resistivity_times_mean_free_path_along_best_axis_1e-16_ohm_m2": 13.5, "resistivity_times_mean_free_path_along_worst_axis_1e-16_ohm_m2": 16.4}, "ground_state": {"method": "r²SCAN", "program": "dft", "energy_above_hull_meV_per_atom": 34, "magnetic_order": "none"}, "notes_on_the_results": {"notes": ["The plasma frequency is 5.55 eV along c, 5.19 along a and 5.01 along b, with a root mean square of 5.25. On their own k-mesh, these sums have 0.33 states per eV and atom at the Fermi level.", "The resistivity times λ is 13.5 × 10⁻¹⁶ Ω m² along c, 15.5 along a and 16.4 along b, with a harmonic mean of 15.1."]}, "run_times": {"this_property": ["r²SCAN single point with band energies, 3 runs (5 atoms, 400 k-points): from 19 s (bands at 152 k-points) to 33 s (bands at 320 k-points) on 4 vCPUs (AMD EPYC), summing to 80 s.", "BoltzTraP2, band interpolation and Boltzmann transport, 2 runs (5 atoms, 3 bands): 10 s (152 irreducible k-points) and 10 s (322 irreducible k-points) on 4 vCPUs (Intel Xeon).", "Together these used 6.7 vCPU-minutes."]}}